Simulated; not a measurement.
{"property": "migration barrier of a dopant or an impurity", "host": "YOF", "host_structure": "rhombohedral", "guest": "Ga", "defect": "interstitial Ga", "charge": 1, "unpaired_electrons": 0, "choice_of_charge": "A rough first look in r²SCAN tried the charges +3 and +1. This one was taken as the lowest of those over part of the gap. It needn't be the stable one at a given Fermi level.", "definition": "The highest point of the lowest path that was found on which the guest can travel without end in at least one direction, counted from the defect's lowest form (a form is a relaxed local minimum), at a fixed charge and spin. As for diffusion in equilibrium, the path needn't pass through that form, though a guest that starts there has to get out of it first. The guest may take a host atom's site while that atom stays beside it (within 3.3 Å for the lowest form, unless the path has a lower one, and about 4.7 Å on the way, or 0.3 Å more in the larger cell). It leaves out the energy to form the defect, and any trapping at others.", "method": "Plane-wave PAW DFT in our DFT code, on the host's r²SCAN lattice, with the supercell fixed and all atoms free. Forms were relaxed from many starts and joined by climbing-image elastic bands, in r²SCAN at 420 eV, in 96 sites with one mean-value k-point. The search then went on from its low forms and hops in 288 sites with the Γ point. In all it took 117 relaxations and 99 bands in r²SCAN. r²SCAN's barrier is from single points on the deciding structures, at 520 eV with one mean-value k-point. HSE06's adds to each of those the change from r²SCAN to HSE06 in the 96-site cell, where both relaxed the forms and the bands. HSE06 had no search of its own. The barrier has no spin polarisation. Single points at 420 eV, with the searches' k-points, then tested the lowest form and the highest saddle against r²SCAN's triplet and, if that lay under 2.5 eV above, against a start with opposite spins. Warnings about magnetism can come from those. A charged cell has a uniform background, and no correction, which would nearly cancel in a barrier. There is no zero-point, thermal, spin–orbit or added dispersion term.", "known_errors": "Against measured barriers of interstitials, r²SCAN missed 13 in covalent semiconductors, mostly silicon, by 0.11 eV on average (at worst 0.75 too low); 5 of H, Li and He in TiO₂, SnO₂ and In₂O₃ by 0.42 eV on average (at worst 1.15 too low); and 10 loosely measured ones, most in nitrides, by 0.43 eV on average (at worst 1.15 too low). HSE06 did about as well. None was of a halogen or in HfO₂, ZrO₂ or Al₂O₃, and a measured barrier can include trapping or be along a harder direction. The search can miss a lower form or path. A second one, with other random starts and twice the effort, moved 3 of 97 barriers by over 0.1 eV. VASP, on the same structures, came within 0.02 eV of 18 r²SCAN barriers of closed-shell defects in hosts with a gap, on average, and 0.11 at worst.", "migration_barrier_eV": {"r2SCAN": 1.52, "HSE06": 1.6}, "r2SCAN_barrier_is_for_travel": "within the (0 0 1) plane", "directions": {"about": "These are r²SCAN's as relaxed, and those by extent count from form A. Directions and planes are in the conventional cell, and stand for their equivalents, which together may span more dimensions than one path does. All but the lowest had a lighter search, and so are upper bounds.", "r2SCAN_barriers_by_extent_of_travel_eV": {"within the (0 0 1) plane": 1.52, "in all three dimensions": 2.28}}, "path": {"about": "Structures and energies here are r²SCAN's as relaxed, before the final single points, and energies count from form A. A letter stands for all of a form's copies by symmetry, and a hop may be taken either way. Up to five of the lowest forms are listed, with those on the path. Other atoms than those named may lie well off their sites.", "forms": {"A": {"r2SCAN_energy_eV": 0.0, "is": "Ga between the sites. Nearest to the guest are 1 O at 2.04 Å and 6 F at 2.33 to 2.47 Å."}, "B": {"r2SCAN_energy_eV": 0.32, "is": "Ga between the sites. Nearest to the guest are 3 O at 1.99 to 2.09 Å."}, "C": {"r2SCAN_energy_eV": 0.98, "is": "Ga between the sites, with a displaced F atom 4.9 Å from it. Nearest to the guest are 1 O at 1.91 Å and 2 F at 2.23 Å."}, "D": {"r2SCAN_energy_eV": 0.99, "is": "Ga between the sites, with a displaced F atom 3.7 Å from it. Nearest to the guest are 1 O at 1.89 Å and 2 F at 2.22 to 2.32 Å."}, "E": {"r2SCAN_energy_eV": 1.25, "is": "Ga 0.5 Å from a site of Y, with a displaced Y atom 2.7 Å from it. Nearest to the guest are 3 O at 1.98 to 2.09 Å."}, "F": {"r2SCAN_energy_eV": 1.48, "is": "Ga 0.4 Å from a site of F, with a displaced F atom 4.7 Å from it. Nearest to the guest are 2 O at 2.04 to 2.05 Å and 1 F at 2.17 Å."}, "G": {"r2SCAN_energy_eV": 1.67, "is": "Ga 0.8 Å from a site of F, with a displaced F atom 1.9 Å from it. Nearest to the guest are 1 F at 1.86 Å, 1 O at 1.99 Å and 2 F at 2.30 to 2.32 Å."}}, "hops": [{"hop": 1, "between": ["A", "D"], "largest_moves": "F by 2.6 Å, F by 2.4 Å and Ga by 0.6 Å", "r2SCAN_energies_along_it_eV": [0.0, 0.23, 0.74, 1.11, 1.23, 1.33, 1.3, 1.07, 0.99]}, {"hop": 2, "between": ["D", "F"], "largest_moves": "Ga by 1.7 Å", "r2SCAN_energies_along_it_eV": [0.99, 1.07, 1.29, 1.5, 1.52, 1.48], "is_the_highest": true}, {"hop": 3, "between": ["F", "C"], "largest_moves": "Ga by 1.8 Å", "r2SCAN_energies_along_it_eV": [1.48, 1.51, 1.42, 1.26, 1.09, 0.98]}], "a_sequence_of_hops_that_repeats": [1, 2, 3, 3, 2, 1], "at_the_highest_saddle": "Nearest to the guest are 1 O at 1.93 Å and 1 F at 2.14 Å."}, "r2SCAN_as_relaxed_by_sites_in_the_supercell_eV": {"96": 1.36, "288": 1.52, "96, for the larger cell's form and saddle": 1.36}, "structures": {"about": "The cells are the host's r²SCAN ones. The atoms are those within 4.5 Å of the guest, in Å from it, as r²SCAN relaxed them. The saddle needn't lie beside the lowest form.", "space_group": "R-3m (166)", "conventional_cell_ang": [[3.796, 0.0, 0.0], [-1.898, 3.288, 0.0], [0.0, 0.0, 18.905]], "supercell_ang": [[15.185, 0.0, 0.0], [7.593, 13.151, 0.0], [0.0, 0.0, 18.905]], "lowest_form": ["Ga 0.00 0.00 0.00", "O 0.00 0.00 2.04", "F -1.96 -1.13 0.55", "F 1.96 -1.13 0.55", "F 0.00 2.26 0.55", "F 0.00 -2.31 -0.87", "F -2.00 1.16 -0.87", "F 2.00 1.16 -0.87", "O 0.00 0.00 -2.64", "Y -2.06 1.19 1.64", "Y 0.00 -2.37 1.64", "Y 2.06 1.19 1.64", "Y 0.00 2.24 -2.03", "Y 1.94 -1.12 -2.03", "Y -1.94 -1.12 -2.03", "O -1.91 -3.33 2.14", "O -3.84 0.01 2.14", "O 1.91 -3.33 2.14", "O -1.92 3.32 2.14", "O 3.84 0.01 2.14", "O 1.93 3.32 2.14", "Y 0.00 0.00 4.40", "O -1.90 1.10 3.84", "O 0.00 -2.20 3.84", "O 1.90 1.10 3.84", "F 0.00 -4.43 0.54", "F -3.83 2.21 0.54", "F 3.83 2.21 0.54", "F -3.79 -2.19 -0.90", "F 3.79 -2.19 -0.90", "F 0.00 4.38 -0.90"], "highest_saddle": ["Ga 0.00 0.00 0.00", "O -0.09 1.47 -1.25", "F 1.67 0.73 1.12", "O 1.63 -1.26 -1.49", "F -2.09 0.78 1.29", "Y 2.16 0.94 -1.21", "Y -2.37 0.82 -1.11", "Y -0.30 -0.37 2.77", "Y -0.21 -2.65 -1.05", "F -0.18 -2.57 1.40", "O -2.06 -1.38 -1.57", "F 1.84 2.97 -0.11", "O -0.04 1.86 2.98", "F -2.08 2.94 -0.12", "F 3.73 -0.25 -0.06", "O 1.70 -1.38 3.03", "O 1.82 0.87 -3.36", "F 1.71 -3.59 -0.05", "O -2.08 0.85 -3.30", "O -2.12 -1.56 3.04", "F -4.03 -0.30 -0.02", "O -0.16 -2.52 -3.29", "F -2.07 -3.63 -0.02", "Y -0.16 4.09 -0.97", "F -0.16 3.99 1.35", "Y 1.75 2.99 2.45", "Y -0.16 1.84 -3.94", "Y -2.07 2.89 2.52", "Y 3.62 -0.34 2.46", "F -2.06 0.76 3.86", "Y 1.71 -1.39 -3.87"]}, "warnings_in_any_run_including_those_set_aside": {"cutoff_below_recommended": "The cutoff of 420 eV is below the recommended 500 eV.", "barrier_in_doubt": "The path is highest at an end point, so it has no barrier, to the accuracy of force_tolerance.", "neb_end_point": "The last end point is at least 0.052 eV higher than another geometry on the same side of the energy maximum, so the barrier from this end point is underestimated."}, "run_times": ["a first look at one charge, with several r²SCAN relaxations side by side, in our DFT code (97 atoms): 207 s on 16 vCPUs (AMD EPYC).", "a stretch of the search, which is many r²SCAN relaxations and elastic bands, in our DFT code, 4 runs (97 to 289 atoms): 3,192 to 6,436 s each on 16 vCPUs (AMD EPYC).", "r²SCAN single point, in our DFT code, 2 runs (97 atoms): 22 to 58 s each on 16 vCPUs (AMD EPYC).", "r²SCAN single point, at the higher cutoff and on the finer mesh, in our DFT code, 5 runs (289 atoms): 111 to 249 s each on 16 vCPUs (AMD EPYC, Intel Xeon).", "relaxations in r²SCAN and then in HSE06, in our DFT code (97 atoms): 122 s on 16 vCPUs (AMD EPYC).", "elastic bands in r²SCAN and then in HSE06, with their ends' relaxations, in our DFT code, 4 runs (97 atoms): 565 to 1,057 s each on 16 vCPUs (AMD EPYC).", "HSE06 single point, in our DFT code (97 atoms): 71 s on 16 vCPUs (AMD EPYC).", "r²SCAN single points that test a closed shell against spin-polarised states, in our DFT code, 3 runs (97 to 289 atoms): 86 to 378 s each on 16 vCPUs (AMD EPYC)."]}